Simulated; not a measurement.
{"formula": "Si", "crystal": "Si", "space_group": "Fd-3m", "property": "how much a point defect lowers the lattice thermal conductivity", "of": {"defect": "Hf on Si's site", "site": "8a (0.125, 0.125, 0.125)", "charge": 0, "unpaired_electrons": 0, "guest's_distance_from_that_site_in_r²SCAN_Å": 0.0, "masses_amu": {"Hf": 178.5, "Si": 28.1}, "1e20_per_cm3_as_percent_of_the_atoms": 0.2}, "series": ["Defects on Si's site in Si, at a charge of 0, as scatterers of heat", "Hf on Si's site in Si, at each charge, as a scatterer of heat", "Hf on Si's site in different crystals, at a charge of 0, as a scatterer of heat"], "method": {"programs": "VASP 6.6.1 for the forces, phono3py 4.13 for three-phonon scattering and the Boltzmann equation, FourPhonon 1.3 for four-phonon scattering, and our own scripts for the sum over the three lowest branches, isotope scattering (by Tamura's formula), relaxations, force constants and T-matrix", "steps": ["The defect's spin and starting structure were taken from a separate search of ours in VASP, among several structures. By that search's energies in r²SCAN, set against HSE06's band edges, this is its stable charge for Fermi levels from 0.01 to 1.14 eV above the valence-band top, in a gap of 1.14 eV.", "It was relaxed in r²SCAN in supercells of 64 and 216 sites, and from r²SCAN's structure in HSE06 and in PBEsol in 64, each at that method's own lattice constants. Since one k-point can distort a defect in the small supercell, r²SCAN relaxed it there with 4 symmetric ones, and the force that one alone then leaves was taken out of the other two methods' relaxations. Its distances and stretching constants are given for the large supercell in r²SCAN, and for the small one in the other two.", "In each of those, force constants were calculated for the guest and its first neighbours, and for any far-moved or spin-bearing atoms and their neighbours, by moves of ±0.02 Å, with symmetry used for equivalent atoms. In r²SCAN's small supercell that was done for the nearest 17 atoms, out to about the second neighbours, and every method takes the outer ones' part from there. HSE06 and PBEsol take the change from the small supercell to the large one from r²SCAN. Further out, to about 11 Å, the change in the force constants comes from the defect's strain and the pure crystal's third-order constants.", "Each phonon's rate of scattering is the T-matrix's, which holds to all orders for one defect in an endless crystal (after Mingo and others, 2010). It's averaged over the defect's orientations, multiplied by the concentration, and added to the phonon's other rates. A rate that is given for a frequency is a weighted mean over the phonons within about 12% of it, each scaled to it as the fourth power (or within about 20% and as the square, for the pure crystal's). So near a sharp resonance it can be far from the rate at that very frequency. Mass and bonds interfere, so their separate parts don't add up to the whole. A resonance here is a frequency at which one scattering channel's phase shift rises through an odd multiple of π/2, where that channel scatters as strongly as it can. It may be sharp or very broad, and is counted only if the shift goes on by at least 0.1π before it falls back. The shifts are found with the crystal's spectrum smoothed over about 0.2% of its highest frequency, so a resonance that needs a sharper feature of that spectrum, such as a flat band's edge, isn't counted. In 200 tests on coarser grids of frequencies and wavevectors, 96% gave the same result within 3%. In the others the lowest resonance moved by up to 60%, or was found on only one grid.", "The pure crystal was relaxed in each method, at 0 K and with no thermal expansion. HSE06's was relaxed in r²SCAN with the hybrid's change in the forces and stress added, as found in a supercell of 64 atoms.", "Its harmonic force constants come from moving each atom by ±0.02 Å, in r²SCAN in a supercell of 216 atoms. HSE06's and PBEsol's are those, plus the method's own difference from r²SCAN in 64 atoms. Each supercell has one k-point, away from Γ, and a cutoff of 420 eV.", "Its third- and fourth-order constants were fitted to the forces in small, randomly shaken supercells, in r²SCAN and in PBEsol. HSE06 has no fit of its own. It takes r²SCAN's, with the third order multiplied by 1.02, the ratio of the two methods' cubic forces in one shaken supercell.", "The conductivity is the lattice's alone, with three-phonon, four-phonon and natural isotope scattering, and is a mean over directions unless one is named. Relaxation times were summed over a mesh of 29,791 wavevectors, except in the three lowest branches, which our own script summed over 6,000 distinct ones that crowd towards Γ. There the three- and four-phonon rates are interpolated, with the three-phonon ones near Γ calculated on meshes two and four times as fine. For longer waves than were calculated, both are taken to fall as the square of the frequency. What the full solution of the Boltzmann equation adds to the relaxation times' result was taken from a mesh of 9,261 wavevectors, and the tunnelling between branches was added."], "known_error": "This method missed our pass mark against measurements at 300 K. For 11 impurities that give few free carriers, r²SCAN's added thermal resistivity is typically off by a factor of 1.6, either way, where the mark was 1.5. The worst three are off by 2.5 to 3, and the conductivity itself typically by 22%. Of 21 pairs of their samples that differ clearly, 15 are in the right order. A twelfth impurity gave no result. The change in the force constants is cut off beyond the nearest atoms, in every method alike. Against r²SCAN's own forces for a frozen sound wave, on ten dopants, that put the bonds' part of the scattering off by about 10% in the middle of the acoustic band, and by a typical factor of 1.5 (2.7 at worst) at the lowest frequencies tested, either way. Against published calculations of 12 defects, r²SCAN's added resistivity is within 40% for nine. For three shallow dopants it's about two to four times smaller than theirs, which we haven't explained."}, "results": {"r²SCAN": {"mean_conductivity_at_300_K_W_per_m_K": {"pure": 159, "1e17 per cm³": 156, "1e18 per cm³": 145, "1e19 per cm³": 108, "1e20 per cm³": 46.6, "1e21 per cm³": 12.7}, "defects_per_cm3_that_lower_it_by": {"a tenth": 1.3e+18, "half": 2.9e+19}, "with_1e20_defects_per_cm3": {"fall_at_300_K_percent": 71, "added_thermal_resistivity_at_300_K_m_K_per_kW": 15, "conductivity_at_300_K_with_part_of_the_scattering_W_per_m_K": {"the change of mass alone": 57.7, "the change of the bonds alone": 72.1}, "other_conductivities_W_per_m_K": {"at 200 K": {"pure": 285, "with_defects": 59.2}, "at 400 K": {"pure": 110, "with_defects": 39.4}, "at 600 K": {"pure": 67.1, "with_defects": 30.1}, "with boundaries that limit free paths to 20 nm, at 300 K": {"pure": 17.9, "with_defects": 12.4}, "with boundaries that limit free paths to 100 nm, at 300 K": {"pure": 46.2, "with_defects": 22.0}, "with boundaries that limit free paths to 1000 nm, at 300 K": {"pure": 95.0, "with_defects": 30.2}}, "below_which_half_of_the_heat_is_carried_by_relaxation_times_at_300_K": {"frequency_THz": {"pure": 3.1}, "free_path_nm": {"pure": 370}}, "mean_scattering_rates_of_phonons_at_300_K_per_ns": {"1 THz": {"by_the_defects": 2.1, "by_their_mass_alone": 1.0, "by_their_bonds_alone": 0.42, "in_the_pure_crystal": 0.95}, "1.5 THz": {"by_the_defects": 79, "by_their_mass_alone": 8.6, "by_their_bonds_alone": 2.4, "in_the_pure_crystal": 2.5}, "2 THz": {"by_the_defects": 240, "by_their_mass_alone": 81, "by_their_bonds_alone": 9.9, "in_the_pure_crystal": 5.5}, "3 THz": {"by_the_defects": 110, "by_their_mass_alone": 190, "by_their_bonds_alone": 220, "in_the_pure_crystal": 14}, "4 THz": {"by_the_defects": 220, "by_their_mass_alone": 79, "by_their_bonds_alone": 240, "in_the_pure_crystal": 41}, "6 THz": {"by_the_defects": 140, "by_their_mass_alone": 72, "by_their_bonds_alone": 120, "in_the_pure_crystal": 53}}}, "lowest_resonance": {"frequency_THz": 1.7}, "the_guest's_neighbours": [{"to": "4 Si", "distance_Å": 2.58, "stretching_constant_eV_per_Å2": 9.2}], "Si's_neighbours_in_the_pure_crystal": [{"to": "4 Si", "distance_Å": 2.36, "stretching_constant_eV_per_Å2": 7.8}], "principal_stiffnesses_against_moving_that_atom_alone_eV_per_Å2": {"Hf": [12.7, 12.7, 12.7], "Si in the pure crystal": [13.8, 13.8, 13.8]}}, "HSE06": {"mean_conductivity_at_300_K_W_per_m_K": {"pure": 167, "1e17 per cm³": 164, "1e18 per cm³": 152, "1e19 per cm³": 111, "1e20 per cm³": 47.8, "1e21 per cm³": 13.0}, "defects_per_cm3_that_lower_it_by": {"a tenth": 1.1e+18, "half": 2.6e+19}, "with_1e20_defects_per_cm3": {"fall_at_300_K_percent": 71, "added_thermal_resistivity_at_300_K_m_K_per_kW": 15, "conductivity_at_300_K_with_part_of_the_scattering_W_per_m_K": {"the change of mass alone": 59.7, "the change of the bonds alone": 73.9}, "other_conductivities_W_per_m_K": {"at 200 K": {"pure": 302, "with_defects": 60.7}, "at 400 K": {"pure": 116, "with_defects": 40.4}, "at 600 K": {"pure": 70.9, "with_defects": 31.0}, "with boundaries that limit free paths to 20 nm, at 300 K": {"pure": 18.1, "with_defects": 12.4}, "with boundaries that limit free paths to 100 nm, at 300 K": {"pure": 46.6, "with_defects": 22.1}, "with boundaries that limit free paths to 1000 nm, at 300 K": {"pure": 97.0, "with_defects": 30.4}}, "below_which_half_of_the_heat_is_carried_by_relaxation_times_at_300_K": {"frequency_THz": {"pure": 3.0}, "free_path_nm": {"pure": 440}}, "mean_scattering_rates_of_phonons_at_300_K_per_ns": {"1 THz": {"by_the_defects": 2.2, "by_their_mass_alone": 0.99, "by_their_bonds_alone": 0.44, "in_the_pure_crystal": 0.88}, "1.5 THz": {"by_the_defects": 96, "by_their_mass_alone": 8.4, "by_their_bonds_alone": 2.6, "in_the_pure_crystal": 2.3}, "2 THz": {"by_the_defects": 190, "by_their_mass_alone": 79, "by_their_bonds_alone": 11, "in_the_pure_crystal": 5.0}, "3 THz": {"by_the_defects": 120, "by_their_mass_alone": 190, "by_their_bonds_alone": 260, "in_the_pure_crystal": 13}, "4 THz": {"by_the_defects": 220, "by_their_mass_alone": 78, "by_their_bonds_alone": 240, "in_the_pure_crystal": 39}, "6 THz": {"by_the_defects": 140, "by_their_mass_alone": 72, "by_their_bonds_alone": 120, "in_the_pure_crystal": 56}}}, "lowest_resonance": {"frequency_THz": 1.7}, "the_guest's_neighbours": [{"to": "4 Si", "distance_Å": 2.58, "stretching_constant_eV_per_Å2": 9.5}], "Si's_neighbours_in_the_pure_crystal": [{"to": "4 Si", "distance_Å": 2.35, "stretching_constant_eV_per_Å2": 8.1}], "principal_stiffnesses_against_moving_that_atom_alone_eV_per_Å2": {"Hf": [12.7, 12.7, 12.7], "Si in the pure crystal": [14.3, 14.3, 14.3]}}, "PBEsol": {"mean_conductivity_at_300_K_W_per_m_K": {"pure": 127, "1e17 per cm³": 125, "1e18 per cm³": 115, "1e19 per cm³": 84.0, "1e20 per cm³": 38.1, "1e21 per cm³": 11.0}, "defects_per_cm3_that_lower_it_by": {"a tenth": 1e+18, "half": 2.7e+19}, "with_1e20_defects_per_cm3": {"fall_at_300_K_percent": 70, "added_thermal_resistivity_at_300_K_m_K_per_kW": 18, "conductivity_at_300_K_with_part_of_the_scattering_W_per_m_K": {"the change of mass alone": 49.6, "the change of the bonds alone": 54.3}, "other_conductivities_W_per_m_K": {"at 200 K": {"pure": 231, "with_defects": 49.0}, "at 400 K": {"pure": 87.3, "with_defects": 31.7}, "at 600 K": {"pure": 52.9, "with_defects": 23.8}, "with boundaries that limit free paths to 20 nm, at 300 K": {"pure": 15.3, "with_defects": 10.7}, "with boundaries that limit free paths to 100 nm, at 300 K": {"pure": 36.2, "with_defects": 18.3}, "with boundaries that limit free paths to 1000 nm, at 300 K": {"pure": 73.1, "with_defects": 24.8}}, "below_which_half_of_the_heat_is_carried_by_relaxation_times_at_300_K": {"frequency_THz": {"pure": 2.6}, "free_path_nm": {"pure": 540}}, "mean_scattering_rates_of_phonons_at_300_K_per_ns": {"1 THz": {"by_the_defects": 4.9, "by_their_mass_alone": 1.3, "by_their_bonds_alone": 0.84, "in_the_pure_crystal": 1.1}, "1.5 THz": {"by_the_defects": 800, "by_their_mass_alone": 13, "by_their_bonds_alone": 5.6, "in_the_pure_crystal": 2.8}, "2 THz": {"by_the_defects": 44, "by_their_mass_alone": 210, "by_their_bonds_alone": 34, "in_the_pure_crystal": 6.3}, "3 THz": {"by_the_defects": 310, "by_their_mass_alone": 83, "by_their_bonds_alone": 310, "in_the_pure_crystal": 21}, "4 THz": {"by_the_defects": 160, "by_their_mass_alone": 50, "by_their_bonds_alone": 160, "in_the_pure_crystal": 66}, "6 THz": {"by_the_defects": 120, "by_their_mass_alone": 58, "by_their_bonds_alone": 110, "in_the_pure_crystal": 84}}}, "lowest_resonance": {"frequency_THz": 1.4}, "the_guest's_neighbours": [{"to": "4 Si", "distance_Å": 2.57, "stretching_constant_eV_per_Å2": 8.9}], "Si's_neighbours_in_the_pure_crystal": [{"to": "4 Si", "distance_Å": 2.35, "stretching_constant_eV_per_Å2": 7.7}], "principal_stiffnesses_against_moving_that_atom_alone_eV_per_Å2": {"Hf": [11.7, 11.7, 11.7], "Si in the pure crystal": [13.1, 13.1, 13.1]}}}, "agreement": "At 300 K, 1e20 of these defects per cm³ lower the mean conductivity by 71% in r²SCAN, 71% in HSE06 and 70% in PBEsol. So the methods roughly agree on the added resistivity, whose largest value is 1.23 times the smallest. Beside that of the Si that it replaces, the guest's mean stiffness is 8% lower in r²SCAN, 11% lower in HSE06 and 11% lower in PBEsol. In every method the changes of mass and of the bonds scatter about equally. The lowest resonance is at 1.7 THz in r²SCAN, 1.7 THz in HSE06 and 1.4 THz in PBEsol.", "structure": {"host": {"cell_in_Å": {"r²SCAN": {"a": 5.44}, "HSE06": {"a": 5.432}, "PBEsol": {"a": 5.436}}, "sites_in_r²SCAN": [["Si", "8a", 0.125, 0.125, 0.125]], "origin_choice": 2, "starting_structure": "a measured one from the Crystallography Open Database"}, "the_guest's_place_in_r²SCAN_as_fractions_of_the_cell": [0.125, 0.125, 0.125], "nearby_atoms_in_r²SCAN_in_Å_from_the_guest_with_x_along_a_and_y_in_the_plane_of_a_and_b": [["Hf", 0.0, 0.0, 0.0], ["Si", 1.49, -1.49, 1.49], ["Si", 1.49, 1.49, -1.49], ["Si", -1.49, 1.49, 1.49], ["Si", -1.49, -1.49, -1.49], ["Si", 0.0, 2.76, 2.76], ["Si", 0.0, -2.76, -2.76], ["Si", -2.76, -2.76, 0.0], ["Si", -2.76, 0.0, 2.76], ["Si", 2.76, 2.76, 0.0], ["Si", 2.76, 0.0, -2.76], ["Si", 0.0, 2.76, -2.76], ["Si", -2.76, 0.0, -2.76], ["Si", -2.76, 2.76, 0.0], ["Si", 0.0, -2.76, 2.76], ["Si", 2.76, -2.76, 0.0], ["Si", 2.76, 0.0, 2.76]]}, "notes": {"on all the methods": ["These values are for this defect alone, spread at random, with no clusters or precipitates. The higher concentrations may be far more than the crystal can dissolve.", "Spin–orbit coupling is left out.", "In r²SCAN, the added resistivity at 1e20 per cm³ changes by 2.6% without the finest mesh of wavevectors, by relaxation times, and by 1.3% if the second neighbours' own force constants come from the strain alone.", "In the small supercell, one k-point leaves a force of up to 0.25 eV/Å in r²SCAN on the structure that was relaxed with several. So the defect feels its periodic images strongly there, and the other methods' differences from r²SCAN are less sure.", "The pure crystal's own force constants and scattering rates were calculated once beforehand, in 83 core-hours, which the runs below leave out."], "on r²SCAN": ["Left free, it lost some of the symmetry of r²SCAN's structure in the small supercell, but gained only 2 meV by that. The single k-point lacks that symmetry too and is the likely cause, so it was relaxed again with the symmetry held, and that is the structure used."], "on HSE06": ["Left free, it lost some of the symmetry of r²SCAN's structure in the small supercell, but gained under 1 meV by that. The single k-point lacks that symmetry too and is the likely cause, so it was relaxed again with the symmetry held, and that is the structure used."], "on PBEsol": ["Left free, it lost some of the symmetry of r²SCAN's structure in the small supercell, but gained only 4 meV by that. The single k-point lacks that symmetry too and is the likely cause, so it was relaxed again with the symmetry held, and that is the structure used."]}, "run_times": ["r²SCAN relaxation in VASP, 3 runs (64 to 216 atoms): 473 to 1,220 s each on 32 vCPUs (AMD EPYC).", "r²SCAN relaxation in VASP (64 atoms): 83 s on 16 vCPUs (AMD EPYC).", "r²SCAN force constants in VASP (64 atoms): 374 s on 16 vCPUs (Intel Xeon).", "the change in the force constants, and the supercell's stability, 8 runs: 1 to 2 s each on 4 vCPUs (AMD EPYC, Intel Xeon).", "r²SCAN force constants in VASP, 2 runs (216 atoms): 653 to 1,884 s each on 32 vCPUs (AMD EPYC, Intel Xeon).", "the change in the force constants, matched between the supercells, 3 runs: 2 s each on 4 vCPUs (Intel Xeon).", "the T-matrix, and the Boltzmann equation in phono3py, 3 runs: 275 to 567 s each on 16 vCPUs (AMD EPYC).", "the scattering's phase shifts, for any resonances, 3 runs: 77 to 111 s each on 16 vCPUs (AMD EPYC, Intel Xeon).", "HSE06 relaxation in VASP, 2 runs (64 atoms): 245 to 283 s each on 16 vCPUs (AMD EPYC, Intel Xeon).", "HSE06 force constants in VASP (64 atoms): 1,212 s on 16 vCPUs (AMD EPYC).", "PBEsol relaxation in VASP, 2 runs (64 atoms): 29 to 58 s each on 16 vCPUs (Intel Xeon).", "PBEsol force constants in VASP (64 atoms): 117 s on 16 vCPUs (Intel Xeon)."]}